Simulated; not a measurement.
{"formula": "FeRh5Ga2", "space_group": "I4/mmm", "property": "plasma frequency and Fermi velocity", "method": {"name": "r²SCAN", "program": "The DFT code and BoltzTraP2 26.3.1", "known_error": "In our tests on 28 metals, its plasma frequencies missed the measured ones by 13% in the median and were mostly too high, most of all in the magnets Fe and FeSn, at 1.7 and 2.6 times the measured."}, "notes": ["BoltzTraP2 interpolated the bands from 525 irreducible k-points. The sums over the Fermi surface are at 300 K, without spin–orbit coupling. The plasma frequency is Drude's, unscreened. All electrons are taken to have one mean free path λ, which isn't calculated. Correlations that make electrons heavier are left out.", "These are the figures of the magnetic order that is given, and can change much with that order.", "The remaining notes are on the crystal's structure and ground state.", "r²SCAN puts the magnetic metals Cr, Fe and Co too low in energy beside many of their compounds, so one that has been made can seem unstable, most of all where that element is among its competing phases.", "r²SCAN can give a metal moments that are too large, or that the real one lacks, and can choose the wrong order."], "caution": "The crystal's structure or ground state is in some doubt; see the notes after the results.", "structure": {"cell": {"a": 3.991, "c": 13.653}, "sites": [["Fe", "2a", 0, 0, 0], ["Rh", "2b", 0, 0, 0.5], ["Rh", "8g", 0, 0.5, 0.1311], ["Ga", "4e", 0, 0, 0.2491]], "relaxed_in": "r²SCAN", "starting_structure": "a calculated one from the Alexandria database"}, "values": {"plasma_frequency_eV": 3.96, "rms_fermi_velocity_1e5_m_per_s": 3.48, "resistivity_times_mean_free_path_1e-16_ohm_m2": 13.7, "lowest_plasma_frequency_eV": 3.91, "highest_plasma_frequency_eV": 4.05, "resistivity_times_mean_free_path_along_best_axis_1e-16_ohm_m2": 13.3, "resistivity_times_mean_free_path_along_worst_axis_1e-16_ohm_m2": 13.9, "spin_polarisation_of_current_percent": -2}, "ground_state": {"method": "r²SCAN", "program": "dft", "energy_above_hull_meV_per_atom": 77, "magnetic_order": "ferromagnetic", "kind_of_order_is_decided_in_this_method": false}, "notes_on_the_results": {"notes": ["The plasma frequency is 3.91 eV in the ab plane and 4.05 along c, with a root mean square of 3.96.", "The resistivity times λ is 13.9 × 10⁻¹⁶ Ω m² in the ab plane and 13.3 along c, with a harmonic mean of 13.7.", "The mean plasma frequency is 2.77 eV for the majority spin and 2.83 eV for the minority spin, which add in squares. In these sums the two spins have 0.47 and 0.20 states per eV and atom, with root-mean-square velocities of 2.92 and 4.53 × 10⁵ m/s. With one relaxation time, the current's spin polarisation is 2%, in favour of the minority spin.", "The remaining notes are on the crystal's structure and ground state.", "The magnetic order is undecided, since the lowest states are too close to rank with confidence."]}, "run_times": {"this_property": ["r²SCAN single point with band energies, 5 runs (8 atoms, 784 k-points, spin-polarised): from 21 s (bands at 180 k-points) to 24 s (bands at 320 k-points) on 16 vCPUs, summing to 1.9 min.", "BoltzTraP2, band interpolation and Boltzmann transport, 3 runs (8 atoms, 19 bands): from 7 s (87 irreducible k-points) to 14 s (525 irreducible k-points) on 4 vCPUs (AMD EPYC), summing to 29 s.", "Together these used 32 vCPU-minutes."]}}